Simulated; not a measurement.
{"material": "amorphous SiO₂/largely crystalline HfO₂ with an oxide layer of 75% Zr and 25% Ta", "family": "dipole layers between amorphous silica and largely crystalline hafnia", "design": {"dopant": "Zr", "codopant": "Ta", "share": 25}, "added_cations_1e14_per_cm2": {"Ta": 1.81, "Zr": 5.44}, "method": "Learned potentials made this structure. NEP89 quenched the two films, and PET-MAD relaxed them, and then, with every mass set to 25 u, melted the middle of the stack at 5000 K, held it at 3200 K for 4.5 ps, cooled it to 1400 K in 9 ps and then to 100 K, and relaxed it. r²SCAN at 500 eV (PAW, Γ point, dipole correction) then relaxed it for up to 12 steps, towards 0.12 eV/Å. Atoms tagged 0 stayed where the potentials put them, and those tagged 2 moved as one body. The undoped stacks' and crystalline oxides' values were calculated beforehand in the DFT code, with the same PAW files. A threshold shift is the vacuum step of a blank, which is the same stack with a layer of HfO₂, less this stack's.", "check_against_measurements": "This method missed its check: for six elements, differences between mean shifts were 0.32 V off, where 0.25 was allowed and predicting no change gives 0.44. That supports a large change's direction, and not its size. The other quantities are unchecked. No measured shift was compared for Zr.", "limits": "There is no silicon channel, gate metal or fixed charge, and the layer was put at the interface by hand. The potentials have no explicit long-range electrostatics. PET-MAD's energies favour large dipoles more than r²SCAN's do, so it probably exaggerates differences between layers. The slab's free faces can set its gap. The melt's height is fixed by an assumed volume for each oxide, which the added thickness mostly repeats.", "note": "This is one small glass. Its step scatters from glass to glass by 0.6 to 1.2 V, depending on the layer, so only the mean of many is a prediction. A state's shares are as the DFT code divides it among the atoms, and another division would give other shares.", "zero_of_the_shifts": "The blank only adds HfO₂ to HfO₂, which should shift nothing, yet its vacuum step lies 0.26 ± 0.05 V from that of the stack with no layer, for an unknown cause. So the zero of these shifts is unsure by about that much, and those from the blank were mostly more negative than the measured ones. This layer's mean shift is negative from the blank and positive from the stack with no layer, so the calculation doesn't show which way it moves a threshold.", "threshold_shift_of_all_cells_V": {"mean": -0.126, "standard_error": 0.059, "cells": 127, "mean_from_the_stack_with_no_layer": 0.139}, "r2SCAN": {"vacuum_step_hafnia_less_silica_eV": -1.08, "slab_gap_eV": 4.084, "highest_filled_state_shares": {"O": 0.94, "Si": 0.02, "Hf": 0.02, "Zr": 0.02, "Ta": 0.0}, "lowest_empty_state_shares": {"O": 0.36, "Si": 0.0, "Hf": 0.14, "Zr": 0.04, "Ta": 0.46}, "threshold_shift_V": -0.597, "largest_force_left_eV_per_angstrom": 0.084, "dopants": {"Ta": {"effective_coordination_number": 5.5, "oxygen_bond_angstrom": 1.987, "share_of_its_oxygens_on_Si": 0.18, "share_of_its_oxygens_on_Hf": 0.82}, "Zr": {"effective_coordination_number": 4.88, "oxygen_bond_angstrom": 2.06, "share_of_its_oxygens_on_Si": 0.46, "share_of_its_oxygens_on_Hf": 0.57}}, "Si_O_Si_bridges": 39, "oxygens_on_one_Si": 19, "O_O_bonds": 0}, "structure_from_the_learned_potentials": {"cell_angstrom": [10.5, 10.5, 29.0], "elements": "O O O O Si O O Si Si Si O O Si O O O O Si Si O O O O O Si Si O Si O O O O O Si Si Si O Si Si Si Si O O O O O O Si O O O O O O O O O O Si Si Si O O Si O O Si O O O Si O O O Hf O O Hf O O O Hf O O Hf O Hf Hf O O O O Hf Hf Hf O O O Hf Hf O O O O O O O Hf Hf Hf Hf O O Hf Hf O O O O Hf O O Hf Hf O Hf O Hf O O O Hf O O O O O O Hf O O O O O Zr O Ta O O Zr Zr O O O O Zr O Zr O O O O O Zr Ta O O O O", "tags": "0100101111100111011011101001101010000000011100100110101000010000011011102121121212222122211211122112222222111111122211111211211212121212222212111111111111111111111111111", "positions_angstrom": [[6.782, 2.084, 7.292], [1.088, 9.478, 11.701], [2.41, 1.189, 8.09], [6.141, 0.869, 5.053], [1.344, 6.409, 12.025], [6.708, 7.78, 6.321], [6.96, 7.274, 10.282], [10.305, 2.111, 10.75], [10.414, 5.113, 9.619], [3.953, 3.273, 15.515], [0.866, 5.8, 15.83], [4.824, 8.987, 5.174], [7.979, 6.825, 6.739], [1.536, 5.324, 13.223], [4.744, 6.096, 9.633], [1.179, 5.753, 10.525], [10.348, 5.186, 7.974], [2.28, 0.619, 9.547], [8.467, 7.383, 9.717], [9.706, 1.882, 7.695], [1.252, 1.475, 10.395], [4.362, 8.134, 14.873], [9.136, 5.963, 10.086], [5.014, 4.557, 7.49], [4.753, 2.109, 10.329], [10.426, 5.354, 6.359], [1.465, 5.712, 5.907], [4.058, 7.695, 16.538], [2.101, 9.498, 9.204], [2.702, 5.34, 8.185], [10.271, 3.576, 10.067], [10.083, 3.88, 5.803], [9.479, 5.104, 14.106], [9.359, 0.531, 8.529], [7.016, 2.098, 5.68], [4.957, 0.007, 5.781], [5.346, 5.989, 5.231], [6.513, 0.741, 8.15], [1.21, 9.049, 7.813], [5.143, 7.518, 5.841], [9.977, 2.309, 6.149], [5.304, 5.95, 12.123], [9.33, 9.475, 13.152], [0.029, 7.256, 12.388], [9.336, 6.486, 5.864], [7.905, 10.429, 8.168], [3.649, 0.799, 10.432], [2.366, 6.455, 7.058], [0.948, 1.643, 5.814], [9.262, 8.569, 10.527], [5.958, 1.335, 9.551], [7.331, 5.355, 6.928], [9.999, 2.161, 12.31], [8.602, 1.874, 5.34], [4.084, 3.427, 9.582], [1.222, 7.476, 7.603], [6.362, 3.542, 5.28], [3.753, 7.246, 6.704], [2.174, 0.802, 6.494], [5.47, 6.947, 10.804], [5.979, 4.816, 6.209], [10.334, 9.829, 8.088], [5.356, 10.391, 7.378], [4.13, 4.898, 8.806], [1.809, 9.721, 6.466], [5.605, 7.464, 17.007], [0.54, 5.035, 14.482], [3.577, 0.885, 5.673], [9.298, 1.036, 10.053], [4.75, 8.353, 11.037], [10.139, 8.782, 11.934], [8.545, 7.534, 8.059], [7.562, 5.488, 22.121], [5.713, 3.976, 19.574], [2.31, 6.607, 22.417], [9.2, 4.093, 19.811], [2.288, 6.841, 20.397], [9.312, 1.355, 22.419], [9.478, 9.225, 19.966], [7.559, 8.014, 21.929], [7.05, 2.878, 14.39], [4.06, 4.023, 23.517], [4.052, 2.767, 21.934], [5.81, 7.98, 23.88], [2.309, 1.358, 22.419], [2.574, 3.593, 16.414], [5.812, 6.606, 22.412], [4.059, 9.272, 23.515], [2.312, 5.173, 23.947], [5.247, 3.629, 16.47], [2.453, 4.137, 19.184], [0.557, 8.013, 21.931], [7.569, 8.063, 19.767], [8.414, 9.49, 14.923], [4.045, 7.822, 19.821], [5.813, 5.172, 23.941], [0.558, 2.764, 21.936], [7.916, 4.663, 17.065], [5.887, 0.472, 18.538], [5.811, 1.356, 22.417], [9.311, 2.728, 23.889], [2.308, 7.98, 23.887], [5.81, 10.42, 23.944], [2.311, 10.422, 23.945], [4.06, 0.241, 22.125], [7.56, 2.764, 21.933], [3.299, 7.139, 18.008], [7.048, 6.382, 16.207], [7.412, 3.059, 19.915], [0.548, 2.898, 19.757], [4.16, 6.307, 13.952], [1.593, 0.991, 16.233], [5.278, 9.289, 19.343], [0.56, 9.269, 23.516], [7.561, 9.268, 23.514], [9.311, 10.418, 23.946], [0.346, 1.581, 18.23], [7.584, 9.86, 18.74], [9.386, 1.495, 20.226], [2.374, 0.055, 17.968], [9.244, 6.743, 20.253], [7.561, 0.239, 22.127], [2.086, 5.456, 17.419], [9.347, 5.574, 18.457], [9.309, 7.977, 23.883], [0.759, 8.118, 19.756], [2.17, 1.747, 20.302], [7.562, 4.022, 23.514], [5.9, 1.534, 20.297], [9.309, 5.171, 23.943], [3.405, 6.231, 15.891], [0.561, 4.02, 23.52], [9.045, 10.328, 16.681], [5.809, 2.731, 23.885], [3.621, 9.404, 16.796], [0.561, 0.237, 22.126], [0.562, 5.486, 22.127], [2.309, 2.731, 23.891], [9.312, 6.605, 22.414], [4.052, 8.016, 21.931], [0.583, 6.609, 18.347], [4.059, 5.49, 22.126], [8.257, 7.645, 15.381], [5.868, 6.928, 20.298], [3.116, 9.26, 11.743], [0.333, 4.027, 17.753], [9.411, 0.095, 18.552], [4.026, 1.745, 15.038], [3.744, 10.174, 13.252], [6.046, 4.019, 12.931], [4.755, 10.363, 14.988], [0.553, 9.55, 18.167], [7.631, 1.924, 18.282], [6.618, 10.013, 14.43], [7.979, 7.022, 18.097], [3.954, 2.938, 19.774], [2.516, 9.297, 19.608], [7.058, 2.73, 16.416], [2.74, 7.246, 12.346], [6.025, 0.885, 16.577], [6.048, 5.78, 14.559], [4.047, 4.226, 14.158], [9.262, 2.389, 15.791], [9.013, 3.218, 13.67], [0.618, 2.554, 16.362], [3.929, 1.363, 18.417], [7.814, 4.029, 12.252], [0.708, 3.382, 14.597], [5.208, 2.622, 11.768]]}, "structure_after_r2SCAN": {"cell_angstrom": [10.5, 10.5, 29.0], "elements": "O O O O Si O O Si Si Si O O Si O O O O Si Si O O O O O Si Si O Si O O O O O Si Si Si O Si Si Si Si O O O O O O Si O O O O O O O O O O Si Si Si O O Si O O Si O O O Si O O O Hf O O Hf O O O Hf O O Hf O Hf Hf O O O O Hf Hf Hf O O O Hf Hf O O O O O O O Hf Hf Hf Hf O O Hf Hf O O O O Hf O O Hf Hf O Hf O Hf O O O Hf O O O O O O Hf O O O O O Zr O Ta O O Zr Zr O O O O Zr O Zr O O O O O Zr Ta O O O O", "tags": "0100101111100111011011101001101010000000011100100110101000010000011011102121121212222122211211122112222222111111122211111211211212121212222212111111111111111111111111111", "positions_angstrom": [[6.782, 2.084, 7.292], [1.037, 9.386, 11.656], [2.41, 1.189, 8.09], [6.141, 0.869, 5.053], [1.303, 6.318, 11.992], [6.708, 7.78, 6.321], [6.954, 7.216, 10.288], [10.294, 2.055, 10.739], [10.366, 5.044, 9.605], [3.832, 3.036, 15.399], [0.699, 5.578, 15.81], [4.824, 8.987, 5.174], [7.979, 6.825, 6.739], [1.564, 5.29, 13.253], [4.733, 6.122, 9.584], [1.133, 5.643, 10.515], [10.348, 5.186, 7.974], [2.28, 0.609, 9.536], [8.448, 7.327, 9.706], [9.706, 1.882, 7.695], [1.247, 1.446, 10.385], [4.144, 7.907, 14.768], [9.088, 5.892, 10.064], [5.014, 4.557, 7.49], [4.731, 2.089, 10.313], [10.426, 5.354, 6.359], [1.465, 5.712, 5.907], [3.872, 7.451, 16.431], [2.116, 9.484, 9.195], [2.702, 5.34, 8.185], [10.221, 3.509, 10.046], [10.083, 3.88, 5.803], [9.451, 4.967, 13.924], [9.359, 0.531, 8.529], [7.016, 2.098, 5.68], [4.957, 0.007, 5.781], [5.346, 5.989, 5.231], [6.513, 0.741, 8.15], [1.21, 9.049, 7.813], [5.143, 7.518, 5.841], [9.977, 2.309, 6.149], [5.244, 5.877, 12.066], [9.267, 9.349, 13.122], [-0.001, 7.162, 12.37], [9.336, 6.486, 5.864], [7.905, 10.429, 8.168], [3.648, 0.774, 10.402], [2.366, 6.455, 7.058], [0.948, 1.643, 5.814], [9.252, 8.5, 10.502], [5.952, 1.336, 9.544], [7.331, 5.355, 6.928], [10.012, 2.05, 12.294], [8.602, 1.874, 5.34], [4.08, 3.426, 9.576], [1.222, 7.476, 7.603], [6.362, 3.542, 5.28], [3.753, 7.246, 6.704], [2.174, 0.802, 6.494], [5.457, 6.909, 10.794], [5.979, 4.816, 6.209], [10.334, 9.829, 8.088], [5.356, 10.391, 7.378], [4.13, 4.898, 8.806], [1.809, 9.721, 6.466], [5.433, 7.23, 16.88], [0.474, 4.868, 14.416], [3.577, 0.885, 5.673], [9.281, 0.989, 10.057], [4.755, 8.324, 11.015], [10.104, 8.688, 11.913], [8.545, 7.534, 8.059], [7.38, 5.106, 21.975], [5.535, 3.642, 19.435], [2.128, 6.225, 22.272], [9.028, 3.732, 19.666], [2.125, 6.498, 20.254], [9.13, 0.973, 22.273], [9.292, 8.864, 19.838], [7.378, 7.632, 21.783], [6.972, 2.73, 14.299], [3.878, 3.641, 23.372], [3.87, 2.385, 21.789], [5.628, 7.598, 23.735], [2.128, 0.976, 22.273], [2.455, 3.341, 16.315], [5.63, 6.224, 22.267], [3.877, 8.89, 23.37], [2.131, 4.791, 23.802], [5.128, 3.364, 16.364], [2.27, 3.781, 19.101], [0.375, 7.631, 21.786], [7.371, 7.735, 19.634], [8.247, 9.249, 14.821], [3.891, 7.508, 19.699], [5.631, 4.789, 23.795], [0.376, 2.382, 21.791], [7.774, 4.369, 16.917], [5.736, 0.135, 18.403], [5.629, 0.974, 22.272], [9.129, 2.346, 23.743], [2.126, 7.598, 23.741], [5.628, 10.038, 23.798], [2.129, 10.04, 23.799], [3.878, -0.141, 21.98], [7.378, 2.382, 21.788], [3.137, 6.848, 17.899], [6.883, 6.134, 16.117], [7.229, 2.732, 19.79], [0.387, 2.567, 19.623], [3.947, 6.09, 13.837], [1.471, 0.714, 16.117], [5.163, 8.966, 19.289], [0.378, 8.887, 23.37], [7.379, 8.886, 23.368], [9.129, 10.036, 23.8], [0.208, 1.262, 18.094], [7.427, 9.52, 18.586], [9.221, 1.125, 20.079], [2.172, -0.189, 17.93], [9.03, 6.374, 20.125], [7.379, -0.143, 21.981], [1.947, 5.174, 17.34], [9.179, 5.248, 18.34], [9.128, 7.595, 23.738], [0.6, 7.791, 19.636], [1.994, 1.346, 20.125], [7.38, 3.64, 23.368], [5.729, 1.195, 20.157], [9.128, 4.789, 23.797], [3.232, 5.984, 15.784], [0.379, 3.638, 23.375], [8.886, 10.079, 16.557], [5.628, 2.349, 23.74], [3.449, 9.141, 16.745], [0.379, -0.145, 21.98], [0.381, 5.104, 21.982], [2.127, 2.349, 23.745], [9.131, 6.223, 22.268], [3.87, 7.634, 21.786], [0.41, 6.283, 18.266], [3.878, 5.108, 21.98], [8.072, 7.398, 15.264], [5.688, 6.56, 20.154], [3.066, 9.167, 11.64], [0.189, 3.706, 17.643], [9.248, -0.24, 18.438], [3.89, 1.507, 14.947], [3.628, 10.039, 13.174], [6.019, 3.956, 12.896], [4.604, 10.12, 14.92], [0.385, 9.23, 18.058], [7.458, 1.61, 18.16], [6.452, 9.736, 14.306], [7.82, 6.713, 17.97], [3.798, 2.59, 19.644], [2.352, 8.972, 19.5], [6.919, 2.454, 16.3], [2.709, 7.135, 12.214], [5.887, 0.59, 16.446], [5.876, 5.565, 14.475], [3.914, 4.009, 14.066], [9.174, 2.133, 15.635], [8.949, 3.062, 13.602], [0.511, 2.282, 16.231], [3.804, 1.053, 18.276], [7.768, 3.88, 12.172], [0.626, 3.225, 14.502], [5.147, 2.561, 11.766]]}, "run_times": ["melt and quench of 2 cells with the learned potential PET-MAD, 64 runs (169 atoms): 3,575 to 5,745 s each on 4 vCPUs (AMD EPYC).", "r²SCAN relaxation, 128 runs (169 atoms): 101 to 1,097 s each on 16 vCPUs (AMD EPYC, Intel Xeon).", "HSE06 single point, 4 runs (169 atoms): 649 to 826 s each on 16 vCPUs (AMD EPYC, Intel Xeon)."]}